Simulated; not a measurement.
{"material": "amorphous Nb₀.₉Zr₀.₁O₂.₄₅ on 4H-SiC", "family": "amorphous insulators on GaN and silicon carbide", "design": {"channel": "4H-SiC", "host": "Nb", "guest": "Zr", "share": 0.1, "nitrogen": 0}, "what": "one cell of amorphous Nb₀.₉Zr₀.₁O₂.₄₅", "formula": "Nb26Zr3O71", "method": "Quenched from the melt with the learned potential PET-MAD, which also gave the vibrations, and relaxed with its cell in r²SCAN (our DFT code). The gap with vibrations is from one snapshot, so its difference from the gap at rest is noisy. A gap is at Γ. It passes over one filled level for every 20 anions, and up to as many empty ones that are spread over fewer than ten atoms. The number of empty levels that are passed over is 0 in r²SCAN, 0 in HSE06, and in dielectric-dependent PBE0 0 at rest and 2 in the snapshot. So those four gaps may not all end on the same level. With no empty level passed over in each, and the same filled ones, the gaps would be 3.68, 4.73, 5.39 and 4.84 eV. Our DFT code is version 0.2.0, and VASP is version 6.6.1, in our patched build r10. PET-MAD gives forces in two ways, as the gradient of its energy and by a quicker direct prediction, which needn't agree with it. This cell was quenched with the gradient, and the glasses in the method's own check against measurements with the direct forces. The optical permittivity is from r²SCAN in VASP.", "check_against_measurements": {"summary": "Barriers for holes were compared with 18 photoemission values from three groups, mostly of simple oxides on GaN. A change of insulator within one group's values was 0.63 eV off, against 1.03 eV for predicting no change, but among the metal oxides alone it was hardly better than predicting no change. Barriers for electrons failed the same check (1.6 eV off, no better than no change), and oxynitrides, the interface's own dipole and the other properties are unchecked.", "properties": {"barrier for holes": {"bar": "missed, with an error in a change of 0.63 eV, where 0.5 was allowed and predicting no change gives 1.03", "least_change_taken_as_resolved": "0.65 eV"}}, "failed": {"barrier for electrons": "an error in a change of 1.63 eV, against a bar of 0.50 and 1.60 for predicting no change"}}, "known_limit": "Against 12 measured cases on GaN and SiC, ten of this method's conduction edges were within about 0.8 eV, as often high as low. MgO's was about 3 eV too low, and that of an oxide of Al and Ti 1.5 eV too high. So a change in the barrier for electrons between insulators was no better than predicting none.", "caveats": ["By our own rule, a cell is partly crystallised if its cations' strongest Bragg peak is over half a perfect crystal's. Glassy ones have 0.15 to 0.4 of it, and some lie between.", "The hybrid's gaps of these glasses can miss those of real films by about 2 eV either way. Silica's is 9.9 eV against a measured 8.9 (Afanas'ev and Stesmans, 2000), and MgO's barriers on GaN are 2.3 eV for holes and 0.1 for electrons, against a measured 1.2 and 2.8 (Supardan and colleagues, 2019)."], "quench_ps": 13.8, "partly_crystallised": false, "density_g_cm3": 3.908, "optical_permittivity_zz": 4.187, "gap_ev": {"r2scan": 3.683, "hse06": 4.731, "dielectric_dependent_pbe0": 5.394, "dielectric_dependent_pbe0_with_vibrations": 4.968}, "cations": {"Nb": {"anions_around": 5.231, "median_bond_angstrom": 1.936}, "Zr": {"anions_around": 6.333, "median_bond_angstrom": 2.12}}, "largest_force_left_ev_angstrom": 0.045, "structure_from_learned_potential": {"lattice_angstrom": [[11.779, 0.0, 0.0], [0.0, 11.779, 0.0], [0.0, 0.0, 11.779]], "sites_fractional": [["O", 0.936, 0.7417, 0.2942], ["Zr", 0.2557, 0.4083, 0.8354], ["O", 0.9758, 0.6378, 0.7798], ["O", 0.5922, 0.7684, 0.2434], ["Nb", 0.2814, 0.0091, 0.536], ["O", 0.9034, 0.8901, 0.6918], ["O", 0.2138, 0.1819, 0.5257], ["Nb", 0.5256, 0.3259, 0.1787], ["O", 0.6288, 0.5823, 0.4103], ["O", 0.9458, 0.5102, 0.429], ["Nb", 0.8616, 0.0821, 0.0892], ["O", 0.3148, 0.0613, 0.3855], ["O", 0.7114, 0.043, 0.1101], ["O", 0.7178, 0.5511, 0.2098], ["O", 0.9778, 0.1025, 0.72], ["Nb", 0.8539, 0.0179, 0.7892], ["Nb", 0.0993, 0.1872, 0.6603], ["Nb", 0.6173, 0.2345, 0.4284], ["O", 0.9996, 0.7008, 0.5455], ["Nb", 0.5229, 0.573, 0.812], ["O", 0.3438, 0.8646, 0.5043], ["O", 0.9232, 0.9069, 0.4587], ["O", 0.3774, 0.9438, 0.8652], ["Nb", 0.4092, 0.8272, 0.9529], ["O", 0.2542, 0.3991, 0.4337], ["O", 0.81, 0.8824, 0.885], ["O", 0.1677, 0.6355, 0.3685], ["O", 0.2299, 0.2553, 0.2523], ["O", 0.7162, 0.9303, 0.3234], ["O", 0.4839, 0.4619, 0.2468], ["O", 0.5179, 0.0997, 0.8057], ["O", 0.2428, 0.8471, 0.3083], ["Nb", 0.356, 0.113, 0.8035], ["O", 0.1906, 0.5685, 0.8084], ["O", 0.4184, 0.669, 0.3381], ["O", 0.9206, 0.0216, 0.2369], ["O", 0.4921, 0.9873, 0.2284], ["O", 0.5578, 0.6105, 0.0873], ["O", 0.313, 0.4326, 0.6645], ["O", 0.6037, 0.3624, 0.5137], ["Nb", 0.9066, 0.3352, 0.4417], ["Nb", 0.6692, 0.5223, 0.5469], ["Nb", 0.231, 0.4992, 0.5574], ["O", 0.8607, 0.1019, 0.9239], ["O", 0.2407, 0.0581, 0.156], ["O", 0.8096, 0.4254, 0.5552], ["O", 0.2892, 0.6488, 0.5521], ["O", 0.4044, 0.0568, 0.6328], ["Nb", 0.3007, 0.7322, 0.411], ["Nb", 0.9222, 0.5331, 0.9017], ["O", 0.5503, 0.5479, 0.6549], ["O", 0.5577, 0.8685, 0.0331], ["O", 0.4119, 0.2359, 0.1226], ["O", 0.9634, 0.9451, 0.0374], ["O", 0.4101, 0.4872, 0.8677], ["O", 0.0163, 0.5249, 0.1982], ["O", 0.3505, 0.8545, 0.1052], ["Nb", 0.884, 0.8136, 0.0055], ["Nb", 0.5752, 0.035, 0.6653], ["O", 0.8132, 0.6435, 0.9856], ["O", 0.2644, 0.7515, 0.9259], ["O", 0.4891, 0.7217, 0.8545], ["Nb", 0.6216, 0.9128, 0.1702], ["O", 0.1269, 0.2998, 0.7581], ["O", 0.5953, 0.1041, 0.5123], ["O", 0.8642, 0.2313, 0.1204], ["O", 0.8382, 0.4357, 0.029], ["Nb", 0.2922, 0.2463, 0.3899], ["O", 0.6517, 0.5286, 0.884], ["O", 0.8759, 0.4542, 0.7774], ["O", 0.5806, 0.8903, 0.6662], ["O", 0.7954, 0.8326, 0.1394], ["O", 0.7331, 0.074, 0.7129], ["O", 0.4483, 0.2558, 0.3752], ["Zr", 0.9757, 0.3661, 0.1193], ["O", 0.3546, 0.2645, 0.7912], ["O", 0.0865, 0.2431, 0.0791], ["Nb", 0.2439, 0.2187, 0.0744], ["O", 0.2143, 0.0767, 0.7088], ["Nb", 0.328, 0.9562, 0.2247], ["O", 0.0229, 0.7248, 0.9688], ["O", 0.7819, 0.2365, 0.4303], ["O", 0.6142, 0.3835, 0.0623], ["O", 0.6333, 0.2454, 0.2644], ["O", 0.2629, 0.355, 0.9961], ["Nb", 0.6995, 0.5288, 0.0509], ["Nb", 0.0134, 0.8486, 0.5911], ["Zr", 0.9236, 0.5543, 0.631], ["Nb", 0.0152, 0.6096, 0.3265], ["O", 0.0836, 0.487, 0.6039], ["Nb", 0.133, 0.7097, 0.8447], ["O", 0.1225, 0.8088, 0.7231], ["O", 0.0419, 0.4573, 0.9663], ["O", 0.0045, 0.2601, 0.5388], ["O", 0.2748, 0.1266, 0.9463], ["O", 0.961, 0.3283, 0.2965], ["Nb", 0.8651, 0.8954, 0.3122], ["O", 0.1305, 0.952, 0.5385], ["Nb", 0.5666, 0.6136, 0.2515], ["O", 0.7687, 0.6293, 0.6056]]}, "structure_after_r2scan": {"lattice_angstrom": [[11.715, 0.267, 0.085], [0.267, 11.761, -0.168], [0.085, -0.168, 11.804]], "sites_fractional": [["O", 0.9237, 0.7375, 0.2958], ["Zr", 0.2492, 0.414, 0.8369], ["O", 0.981, 0.6524, 0.7653], ["O", 0.603, 0.761, 0.2391], ["Nb", 0.2787, 0.0079, 0.5401], ["O", 0.9015, 0.8931, 0.6899], ["O", 0.2098, 0.1845, 0.5349], ["Nb", 0.5449, 0.3218, 0.1638], ["O", 0.6263, 0.5765, 0.4062], ["O", 0.9369, 0.5126, 0.4328], ["Nb", 0.846, 0.081, 0.0957], ["O", 0.3076, 0.0585, 0.3894], ["O", 0.6945, 0.0469, 0.1173], ["O", 0.7292, 0.5388, 0.2039], ["O", 0.9782, 0.1008, 0.7385], ["Nb", 0.8499, 0.0231, 0.7948], ["Nb", 0.0958, 0.1836, 0.6696], ["Nb", 0.6141, 0.2382, 0.4353], ["O", 0.0037, 0.7054, 0.5346], ["Nb", 0.5223, 0.5656, 0.8186], ["O", 0.3303, 0.8578, 0.5045], ["O", 0.9183, 0.9114, 0.4559], ["O", 0.3693, 0.935, 0.861], ["Nb", 0.3944, 0.822, 0.9533], ["O", 0.2465, 0.4026, 0.4437], ["O", 0.8064, 0.8843, 0.8826], ["O", 0.1638, 0.6399, 0.3591], ["O", 0.2473, 0.2618, 0.2557], ["O", 0.7059, 0.9323, 0.3274], ["O", 0.4948, 0.4556, 0.2348], ["O", 0.5173, 0.088, 0.8082], ["O", 0.2345, 0.8481, 0.3097], ["Nb", 0.3562, 0.1072, 0.8089], ["O", 0.2123, 0.5827, 0.7491], ["O", 0.4187, 0.669, 0.3191], ["O", 0.9099, 0.0192, 0.2372], ["O", 0.4803, 0.9778, 0.2336], ["O", 0.5699, 0.602, 0.0822], ["O", 0.3128, 0.4077, 0.6646], ["O", 0.6029, 0.3695, 0.5202], ["Nb", 0.9049, 0.3339, 0.4569], ["Nb", 0.6641, 0.5291, 0.5481], ["Nb", 0.2297, 0.4998, 0.5772], ["O", 0.8422, 0.1052, 0.9336], ["O", 0.2334, 0.0659, 0.1638], ["O", 0.8059, 0.4304, 0.5653], ["O", 0.3008, 0.636, 0.5352], ["O", 0.4086, 0.0511, 0.6285], ["Nb", 0.297, 0.7252, 0.4021], ["Nb", 0.9431, 0.5469, 0.8983], ["O", 0.5453, 0.5546, 0.6594], ["O", 0.5497, 0.8662, 0.0348], ["O", 0.4265, 0.2375, 0.1133], ["O", 0.9557, 0.9458, 0.0348], ["O", 0.4017, 0.4901, 0.8698], ["O", 0.0164, 0.5186, 0.2051], ["O", 0.3399, 0.8569, 0.1031], ["Nb", 0.8812, 0.8145, 0.9999], ["Nb", 0.5781, 0.0314, 0.6611], ["O", 0.8115, 0.6448, 0.9806], ["O", 0.2587, 0.7425, 0.9185], ["O", 0.4952, 0.7149, 0.8659], ["Nb", 0.6147, 0.9095, 0.1666], ["O", 0.1221, 0.2981, 0.7648], ["O", 0.6084, 0.1073, 0.517], ["O", 0.8549, 0.2305, 0.1342], ["O", 0.8767, 0.443, 0.0202], ["Nb", 0.2886, 0.2497, 0.4017], ["O", 0.6536, 0.5117, 0.883], ["O", 0.8862, 0.4737, 0.7761], ["O", 0.5983, 0.8871, 0.653], ["O", 0.7917, 0.8375, 0.1378], ["O", 0.7311, 0.08, 0.7166], ["O", 0.4443, 0.2496, 0.4069], ["Zr", 0.9703, 0.3556, 0.1454], ["O", 0.3476, 0.2587, 0.8029], ["O", 0.092, 0.2562, 0.0862], ["Nb", 0.256, 0.2266, 0.0805], ["O", 0.2178, 0.0729, 0.713], ["Nb", 0.3158, 0.9587, 0.2312], ["O", 0.0171, 0.7193, 0.9567], ["O", 0.7822, 0.2447, 0.4308], ["O", 0.6471, 0.37, 0.0547], ["O", 0.6274, 0.2405, 0.2711], ["O", 0.2658, 0.3555, 0.9972], ["Nb", 0.7144, 0.5222, 0.0435], ["Nb", 0.0085, 0.8576, 0.5813], ["Zr", 0.9208, 0.5667, 0.6252], ["Nb", 0.0102, 0.6086, 0.3329], ["O", 0.0756, 0.4794, 0.6011], ["Nb", 0.1353, 0.7075, 0.8206], ["O", 0.1261, 0.8151, 0.7143], ["O", 0.0937, 0.4968, 0.9118], ["O", 0.9933, 0.2495, 0.5542], ["O", 0.2828, 0.1234, 0.9577], ["O", 0.9708, 0.3208, 0.3137], ["Nb", 0.8545, 0.8953, 0.3104], ["O", 0.1203, 0.9683, 0.5457], ["Nb", 0.5743, 0.6096, 0.2478], ["O", 0.7608, 0.6398, 0.5987]]}, "run_times": ["r²SCAN and HSE06 on the channel's crystal in our DFT code (8 atoms): 8 s on 16 vCPUs (Intel Xeon).", "melt and quench of the insulator on the channel with PET-MAD, 10 runs (273 atoms): 690 to 1,683 s each on 16 vCPUs (AMD EPYC, Intel Xeon).", "r²SCAN relaxation of the stack in our DFT code, 10 runs (369 atoms): 214 to 602 s each on 16 vCPUs (AMD EPYC, Intel Xeon).", "melt, quench and vibrations of the glass with PET-MAD, on its energy's gradient, 6 runs (100 atoms): 3,254 to 3,373 s each on 4 vCPUs (AMD EPYC).", "r²SCAN relaxation of the glass in our DFT code, 6 runs (100 atoms): 130 to 1,316 s each on 16 vCPUs (AMD EPYC, Intel Xeon).", "levels of the glass in our DFT code, once with HSE06 and twice with dielectric-dependent PBE0, 6 runs (100 atoms): 239 to 862 s each on 16 vCPUs (AMD EPYC, Intel Xeon)."]}